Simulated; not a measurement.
{"formula": "AgAu5Ge", "space_group": "P4/mmm", "property": "band gap", "method": {"name": "HSE06, without phonons or spin–orbit coupling", "program": "dft", "known_error": "In our tests HSE06 closed several narrow gaps, of up to 0.3 eV, and an optical one of 0.75 eV. A zero can also be false where the real crystal has a lower symmetry."}, "structure": {"cell": {"a": 4.286, "c": 6.946}, "sites": [["Ag", "1a", 0, 0, 0], ["Au", "1c", 0.5, 0.5, 0], ["Au", "4i", 0, 0.5, 0.281], ["Ge", "1d", 0.5, 0.5, 0.5]], "relaxed_in": "r²SCAN", "starting_structure": "a calculated one from the Alexandria database"}, "values": {"band_gap_eV": 0.0, "band_gap_with_spin_orbit_eV": null}, "ground_state": {"method": "r²SCAN", "program": "dft", "energy_above_hull_meV_per_atom": 55, "band_gap_eV": 0.0, "band_gap_with_spin_orbit_eV": 0.0, "magnetic_order": "none"}, "notes_on_the_results": {"notes": ["HSE06 with spin–orbit coupling wasn't run, since so plain a metal would have no gap with it either."]}, "run_times": {"this_property": ["HSE06 single point with band energies (7 atoms, 128 k-points, bands at 5 k-points): 19 s on 16 vCPUs (AMD EPYC)."]}}